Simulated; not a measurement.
{"what": "Modifying a surface, as before an etch: added HCl, on bare monoclinic WO₃(001)", "coverage": "1 HCl molecule in the cell, which is 0.9 per nm², or 1/2 for each (1×1) cell of the unreconstructed face", "series": "The coverage changes, through 1, 2, 3, 4 and 6 in the cell.", "method": "Plane-wave PAW DFT in our DFT code, with a smooth cutoff centred on 570 eV, a Γ-centred 2×2 mesh, a dipole correction, and Gaussian smearing of 0.02 eV, extrapolated to zero. Slabs and gases were relaxed in r²SCAN+rVV10. RPBE, rev-vdW-DF2 and HSE06 are single points on the r²SCAN+rVV10 structures and lattice, and of those only rev-vdW-DF2 has dispersion. The cell keeps the untreated lattice, so a modified layer can be strained. Energies have no zero-point, thermal or spin–orbit terms, and none is a barrier. Each slab's energy had a search for lower electronic states, spin-polarised ones included (a lighter one in HSE06). Each gas is the lowest of a few shapes, in each functional's own lowest spin, which needn't be the measured ground state.", "starting_surface": "W₃₂O₉₆, over 108.5 Å². The slab was cut from the bulk crystal, with 4 layers of octahedra, of which the lowest 2 are held. Half of the outer W keep their upright O. Its back is bare and relaxed. The crystal's relaxed lattice is up to 2.5% from the measured one (Acta Cryst. B 25, 1420), and the slab's W planes lie 3 to 4% further apart than in that relaxed crystal.", "search": "Basin hopping with short anneals, on the learned potentials PET-MAD-XS and PET-MAD-S (1.6), which have no spin, tried 4,008 structures, with the added atoms on the surface, in its bonds and beneath it. The lowest structures with other added elements were also tried here, first on a learned potential. The surface's own atoms could move, but none was added or lost. A structure didn't count if a molecule had come off (but for a hydride that hydrogen bonds hold), if two like added atoms had bonded, if one lay among the held atoms, or if it stood over 6 Å above the starting top. DFT calculated 15 of them and relaxed 13, with PET-MAD-S choosing the optimiser's steps. The lowest in this cell needn't be the real surface's form, nor one that it can reach.", "known_errors": "This surface's values haven't been checked against measurements. On elemental metals, r²SCAN+rVV10 overbound 14 measured adatoms by a mean 12% of their bonds (0.41 eV), and RPBE erred by 5%. Against nine measured enthalpies of reactions among main-group gases, the bare electronic energies were off by a mean 2% (0.16 eV) in r²SCAN+rVV10, 8% in RPBE, 5% in rev-vdW-DF2 and 2% in HSE06. Against four of tungsten's fluorides, which also lack spin–orbit coupling, r²SCAN+rVV10 overbound by a mean 7% (0.9 eV). Removal energies haven't been checked against measurements, and aren't etch rates. They can jump by several eV between coverages, with how well the hole heals. Of about 1,600 whose remaining atoms another calculation also reached, a fifth were over 10% lower with the rest in its lowest known form. RPBE's removal energies can be far below the others'. In one test each on Si, TiN and HfO₂, relaxing the slabs in RPBE at its own volume raised them by 1, 5 and 19% (up to 0.65 eV), which closed under a fifth of that difference. A second search, twice as hard and from another seed, ended over 0.05 eV a cell above or below the first in 3 of 78 plain overlayers, and in 33 of 76 rebuilt layers. Those 33 differed by a median 3% of the mean reaction energy (0.04 eV), and four by over 10%. On the same structures and one k-point, VASP differed from our DFT code by a mean 0.7% in both 173 reaction energies (0.01 eV) and 100 removal energies (0.03 eV).", "lowest_structure_in_r²SCAN+rVV10": "The added atoms lie on the surface, and break none of its back bonds. Still whole: 0 of the 1 HCl.", "reaction_energies_eV (negative is downhill)": [{"reaction": "HCl(g) → HCl(surface, split or whole)", "mean_from_the_starting_surface": {"r²SCAN+rVV10": -0.71, "RPBE": 0.26, "rev-vdW-DF2": -0.54, "HSE06": -0.22}, "methods_on_its_sign": "they disagree, though the two with dispersion agree"}], "the_modified_layer": {"about": "All in r²SCAN+rVV10, as means over each group. For the surface's own atoms, two numbers are the values before and after the modification. Bonds are judged by distance. A back bond joins two of the starting surface's atoms, other than H and terminal groups, and counts as broken once it's 25% longer or another atom has gone into it. ICOHP (more negative for a stronger covalent bond, and not a bond energy) and the bond order ICOBI come from our DFT code's own, still provisional projection, and compare only between bonds of the same elements. Bader's charges are left out where their basins are in doubt. Löwdin's depend on the projection, and show only trends.", "added_atoms": [{"atoms": "1 Cl, bonded to 1 W", "height_over_those_Å": 2.46, "Bader_charge_e": -0.58, "Löwdin_charge_e": -0.38, "Cl–W": {"length_Å": 2.518, "ICOHP_eV": -3.06, "ICOBI": 0.48}}, {"atoms": "1 H, bonded to 1 O", "height_over_those_Å": 0.3, "Bader_charge_e": 0.63, "Löwdin_charge_e": 0.38, "H–O": {"length_Å": 1.022, "ICOHP_eV": -8.2, "ICOBI": 0.63}}], "lowest_and_highest_added_atom_over_the_starting_top_Å": [0.14, 0.14], "mean_distance_to_the_nearest_like_added_atom_Å": {"Cl": 10.42, "H": 10.42}, "the_surface's_atoms": [{"atoms": "1 O, bonded to 1 H of the added atoms", "rise_Å": -0.15, "Bader_charge_e": [-0.8, -1.06], "change_of_Löwdin_charge_e": -0.14}, {"atoms": "1 W, bonded to 1 Cl of the added atoms", "rise_Å": 0.09, "Bader_charge_e": [3.13, 3.13], "change_of_Löwdin_charge_e": -0.09, "back_bonds_an_atom": {"before": 5.0, "kept": 5.0}, "kept_back_bonds": {"to": "O", "length_Å": [1.851, 1.882], "ICOHP_eV": [-7.78, -7.3], "ICOBI": [1.023, 0.944]}}], "broken_back_bonds_in_the_cell": 0}, "levels_eV": {"about": "The edges are the highest filled and lowest empty levels on the mesh, from the vacuum over the top face. The whole slab's are often states of its untreated back, so the upper half's take only levels with a third or more of their weight above about the starting slab's middle, and can jump by 1 eV or more as a level crosses that share. They are a thin slab's, which may be surface states, and aren't the bulk's ionisation energy or electron affinity.", "edges": {"r²SCAN+rVV10": {"before": {"whole_slab": [-8.25, -6.91], "upper_half": [-8.25, -6.83]}, "after": {"whole_slab": [-8.13, -7.1], "upper_half": [-8.13, -6.78]}}, "HSE06": {"before": {"whole_slab": [-9.0, -6.79], "upper_half": [-9.0, -6.71]}, "after": {"whole_slab": [-8.77, -6.99], "upper_half": [-8.77, -6.65]}}}, "rise_of_the_vacuum_level_over_the_held_atoms'_potential": {"r²SCAN+rVV10": 0.19, "RPBE": 0.19, "rev-vdW-DF2": 0.17, "HSE06": 0.2}}, "other_structures": {"others_that_r²SCAN+rVV10_relaxed_to_within_0.01_to_0.2_eV_a_cell": 2, "some_with_other_sites_or_bonds (which needn't be the next lowest)": [{"r²SCAN+rVV10_energy_above_this_one_eV_a_cell": 0.05, "added_atoms": "1 Cl bonded to 1 H and 1 W; 1 H bonded to 1 Cl. Broken bonds of the surface's own: 0."}, {"r²SCAN+rVV10_energy_above_this_one_eV_a_cell": 1.43, "added_atoms": "1 Cl bonded to 1 W; 1 H bonded to 1 O. Broken bonds of the surface's own: 1."}]}, "structure": {"about": "Relaxed in r²SCAN+rVV10, in Cartesian Å, and without its 96 deepest atoms.", "cell": [[10.416, 0.0, 0.0], [-0.042, 10.416, 0.0], [0.0, 0.0, 35.0]], "added": ["H 2.55 7.58 17.99", "Cl 4.12 6.50 17.98"], "others": ["O 6.57 8.70 17.84", "O 1.39 3.60 17.81", "O 6.87 3.12 17.79", "O 1.80 8.21 17.68", "O 8.06 5.00 16.17", "W 6.78 8.79 16.17", "W 7.00 3.47 16.14", "W 1.59 3.60 16.14", "O 8.00 10.25 16.08", "O 2.78 10.22 16.06", "O 0.13 9.82 16.06", "O 3.14 2.36 16.05", "O 8.31 7.57 16.03", "O 5.41 4.61 15.95", "W 1.75 8.71 15.94", "O 2.76 5.01 15.89", "O 5.31 9.93 15.75", "O 0.51 2.00 15.70", "O 0.11 4.68 15.66", "O 8.39 2.32 15.64", "O 5.72 7.29 15.59", "W 4.35 6.02 15.52", "O 5.72 2.07 15.50", "O 0.44 7.27 15.46", "O 3.09 7.62 15.45", "W 9.54 0.80 15.43", "W 4.23 1.03 15.41", "W 9.38 6.20 15.40", "O 1.60 9.13 13.86", "O 6.94 3.89 13.86", "O 7.14 8.85 13.86", "O 1.92 3.53 13.85"]}, "run_times": ["r²SCAN+rVV10 relaxation of the starting surface in our DFT code, with other functionals' single points (128 atoms): 674 s on 16 vCPUs (AMD EPYC).", "r²SCAN+rVV10 relaxations of a gas in our DFT code, with other functionals' single points (2 atoms): 291 s on 8 vCPUs (AMD EPYC).", "relaxations with the treatment undone, on the learned potential PET-MAD-S (1.6): 70 s on 16 vCPUs (Intel Xeon 6975P-C).", "HSE06 single points in our DFT code, from r²SCAN+rVV10's states, 2 runs (128 to 130 atoms): 51 to 53 s each on one H100.", "basin hopping on the learned potentials PET-MAD-XS and PET-MAD-S (1.6), 2 runs (130 atoms): 1,417 to 1,614 s each on 16 vCPUs (AMD EPYC).", "r²SCAN+rVV10 relaxations of a coverage's candidates in our DFT code, with other functionals' single points, 2 runs (130 atoms): 1,486 to 8,498 s each on 16 vCPUs (Intel Xeon, Intel Xeon 6975P-C).", "relaxations with a learned potential, and not DFT, 2 runs (130 atoms): 3 s each on one shared H100.", "a look for atoms to remove, on the learned potential PET-MAD-S (1.6): 1 s on 16 vCPUs (AMD EPYC)."]}